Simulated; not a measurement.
{"material": "Pnma LaScO₃(111) on I4₁/amd Mo₂N(101), which rearranged", "what": "A dielectric film's permittivity, and the inverse capacitance of its ideal interface, calculated in r²SCAN+rVV10", "check_against_measurements": "The interface capacitance from this method failed its check against measurements, so it is only an ideal, abrupt interface's and shouldn't be taken for a real device's. On six measured capacitors it did worse than guessing, being about 60 m²/F too low for two of amorphous Al₂O₃, for which sapphire stood in, and from 7 too low to 9 too high for the others. The permittivities were far better than guessing, but also missed the bars that were set beforehand: the static one through a few crystals with soft modes, and the electronic one narrowly.", "cell": {"method": "Both lattices are from r²SCAN+rVV10 in VASP, and the electrode is strained to fit the film. This is the pair's smallest fit, whose faces needn't be those that would grow. The learned potential PET-MAD, with D3's dispersion, relaxed 96 placings and chose the endings and how the two lie. r²SCAN+rVV10 in our DFT code then relaxed the stack to 0.01 eV/Å, within any symmetry that it nearly had, and with the electrode's last 3 Å held where that potential left it. The DFT runs have no spin. It wasn't searched for unstable modes, and nothing tests whether the two would react.", "film": {"bulk_lattice_lengths_A": [5.786, 8.083, 5.672], "atoms": 120, "thickness_between_outer_atoms_A": 21.4, "plane_at_the_interface_before_relaxing": "1 O and 1 La"}, "electrode": {"bulk_lattice_lengths_A": [4.255, 4.255, 7.913], "atoms": 72, "thickness_between_outer_atoms_A": 10.5, "plane_at_the_interface_before_relaxing": "4 Mo", "strain_in_the_plane": "+0.7% and −4.8%"}, "shortest_distance_across": "1.94 Å, from the electrode's Mo to the film's O"}, "warnings": ["Some of these results are doubtful; see the notes after them."], "definitions": "The permittivity is along the film's normal. For a film of thickness t, 1/C per area is t/(ε ε₀) plus this one interface's inverse capacitance, and a capacitor's other interface adds its own. t counts from where the film would begin if all its atoms had the density of its middle, and each Å by which that plane is moved into the film adds 11.29/ε m²/F. A negative value only means that the film acts thinner than t. The added oxide thickness is the same quantity in Å of SiO₂. The electrode's imperfect screening is included. A small part of that, the Fermi level's rise within its bands, was worked out from its levels outside the program. Here t counts from 0.94 Å above the electrode's highest atom. Our DFT code's own output counts t from the input's dielectric_boundary, midway between the two sides, and lacks that small part, so it prints another value.", "with_relaxed_ions": {"method": "r²SCAN+rVV10, on 4×3 k-points with 0.15 eV of Gaussian smearing. A charged sheet over the film draws in 3×10¹² electrons per cm², and the values come from a straight line through the potential's change in the film. The ions relax in its field, at 0 K, with the film free along its normal and in shear but clamped in its plane. Constant forces cancel those that the first relaxation left.", "program": "Our DFT code (PAW, 500 eV)", "known_error": "The permittivity was a median of 4% from measurements at room temperature, on 39 crystals, but four of the five measured above 30 came out 18 to 110% too high. The inverse capacitance failed its check, and in trials on about 40 stacks a thicker film, a tighter relaxation or an electrode's finer k-mesh moved it by up to 0.8 m²/F, but for one that then fell into another structure.", "warnings": ["Some of these results are doubtful; see the notes after them."], "errors_from_the_lines_bend_and_any_leak_alone": {"permittivity": 2.0, "inverse_capacitance_m2_per_F": 0.2}, "static_permittivity": 29.6, "inverse_interface_capacitance_m2_per_F": 0.2, "added_oxide_thickness_A": 0.1, "notes_on_the_results": {"warnings": ["The gate stack's results may be inaccurate because the permittivity varies by 5.6% near the middle of the film. Use a thicker film of one material."]}}, "with_frozen_ions": {"method": "r²SCAN+rVV10, on 4×3 k-points with 0.15 eV of Gaussian smearing. A charged sheet over the film draws in 3×10¹² electrons per cm², and the values come from a straight line through the potential's change in the film. The ions are frozen.", "program": "Our DFT code (PAW, 500 eV)", "known_error": "The permittivity was 5% too high on average, against 36 measured crystals. This inverse capacitance wasn't compared with measurements. A k-mesh twice as fine moved it by up to 0.3 m²/F on ten electrodes. VASP repeated it within 0.5 on five of the six stacks that had a value in both codes.", "errors_from_the_lines_bend_and_any_leak_alone": {"permittivity": 0.02, "inverse_capacitance_m2_per_F": 0.09}, "electronic_permittivity": 4.67, "inverse_interface_capacitance_m2_per_F": -0.3, "added_oxide_thickness_A": -0.1}, "bulk_crystal": {"method": "The dielectric response of the film's bulk crystal in r²SCAN+rVV10, along the film's normal, at 0 K and in a fixed cell", "program": "our DFT code", "known_error": "Against measurements, the electronic value was 5% too high on average (41 crystals). The static one was a median of 5% off (43), but up to 60% too high where a mode is soft, and over three times too high in rutile.", "pressure_at_this_lattice_GPa": -0.8, "static_permittivity": 29.1, "electronic_permittivity": 4.67}, "structure": {"about": "As relaxed above. The first 120 atoms are the film's.", "cell_in_the_plane_A": [[8.103, 0.0], [3.971, 9.041]], "symbols": "La O O O Sc Sc O O O La La O O O Sc Sc O O O La La O O O Sc Sc O O O La La O O O Sc Sc O O O La La O O O Sc Sc O O O La La O O O Sc Sc O O O La La O O O Sc Sc O O O La La O O O Sc Sc O O O La La O O O Sc Sc O O O La La O O O Sc Sc O O O La La O O O Sc Sc O O O La La O O O Sc Sc O O O La Mo N N Mo Mo Mo Mo N N Mo Mo Mo Mo N N Mo Mo Mo Mo N N Mo Mo Mo Mo N N Mo Mo Mo Mo N N Mo Mo Mo Mo N N Mo Mo Mo Mo N N Mo Mo Mo Mo N N Mo Mo Mo Mo N N Mo Mo Mo Mo N N Mo Mo Mo Mo N N Mo Mo Mo", "positions_A": "10.06 4.63 38.74; 5.77 1.38 38.60; 7.34 8.85 38.41; 8.40 6.00 38.28; 3.80 1.75 38.14; 7.62 1.90 38.03; 3.26 6.60 38.08; 3.79 3.77 37.70; 1.55 2.19 38.36; 9.51 8.09 37.59; 5.51 8.07 37.42; 7.43 3.39 36.82; 7.65 0.42 36.75; 5.76 6.00 36.39; 7.73 5.40 36.45; 3.79 5.41 36.41; 9.82 4.90 36.18; 3.98 1.39 36.17; 8.27 7.35 35.72; 1.92 2.71 35.38; 5.86 2.64 35.20; 5.74 8.79 35.14; 3.46 7.00 35.04; 4.13 4.16 34.74; 7.86 -0.02 34.64; 3.78 0.00 34.61; 7.45 4.90 34.37; 8.12 2.02 34.16; 5.83 0.27 34.17; 5.66 6.42 33.87; 9.61 6.37 33.86; 3.26 1.70 33.46; 7.44 7.79 32.97; 9.86 4.13 32.96; 3.78 3.61 32.76; 7.85 3.61 32.79; 5.82 3.05 32.65; 4.11 8.50 32.63; 4.31 5.52 32.10; 6.09 0.82 31.79; 1.94 0.79 31.70; 9.86 7.02 31.52; 7.59 5.18 31.42; 8.25 2.32 31.17; 7.85 7.23 30.99; 3.79 7.22 30.99; 3.45 3.08 30.78; 4.14 0.23 30.55; 5.83 7.43 30.48; 9.77 4.62 30.26; 5.64 4.57 30.19; 11.38 8.91 29.86; 3.45 5.96 29.36; 5.89 2.33 29.32; 7.93 1.79 29.18; 3.87 1.79 29.18; 1.85 1.25 29.03; 8.26 6.69 28.99; 8.44 3.72 28.51; 6.08 8.05 28.16; 10.06 8.02 28.08; 5.89 5.20 27.89; 3.61 3.37 27.81; 4.28 0.50 27.57; 3.87 5.41 27.36; 7.93 5.41 27.37; 7.59 1.24 27.19; 4.13 7.45 26.93; 9.95 5.62 26.85; 5.81 2.78 26.68; 1.67 2.74 26.59; 7.40 7.09 26.22; 7.60 4.13 25.77; 1.92 0.51 25.71; 3.94 -0.02 25.58; 8.01 -0.03 25.55; 9.95 8.47 25.39; 4.26 4.91 25.37; 4.48 1.91 24.94; 10.21 6.25 24.51; 6.06 6.22 24.44; 1.91 3.37 24.25; 7.73 1.54 24.23; 4.29 7.74 23.90; 7.97 3.58 23.81; 3.95 3.59 23.78; 7.57 8.45 23.59; 8.29 5.58 23.21; 5.97 3.87 23.29; 1.84 0.96 23.00; 5.79 0.90 22.99; 3.42 5.27 22.58; 3.75 2.23 22.24; 10.02 7.72 22.10; 3.94 7.20 21.88; 7.99 7.24 21.93; 5.97 6.64 21.74; 8.25 3.00 21.86; 0.48 0.06 21.28; 6.21 4.40 20.98; 10.01 4.42 20.95; 6.00 1.51 20.59; 7.68 8.82 20.67; 8.42 6.16 20.19; 3.98 1.79 20.21; 7.99 1.76 20.26; 3.66 6.79 19.77; 4.21 3.85 19.85; 1.96 2.09 20.07; 9.88 8.26 19.26; 5.86 8.16 19.27; 7.83 3.56 19.23; 8.09 0.48 18.49; 6.02 5.84 18.35; 8.06 5.36 18.34; 4.00 5.25 18.45; 10.12 4.78 18.34; 3.77 0.94 18.29; 9.25 7.03 17.36; 1.65 2.50 17.76; 7.96 4.20 6.25; 1.88 4.18 6.00; 7.95 6.09 6.85; 9.97 5.98 7.05; 7.92 7.80 7.92; 7.95 4.99 8.79; 9.97 6.63 9.76; 7.94 6.86 9.80; 7.96 3.99 10.72; 1.88 4.19 10.77; 7.92 5.88 11.68; 9.96 7.45 12.55; 9.98 4.73 13.47; 7.95 4.80 13.53; 9.94 6.57 14.55; 7.91 6.73 14.31; 7.90 4.04 15.41; 9.92 5.35 16.26; 9.94 8.72 6.25; 3.87 8.71 6.00; 5.96 1.57 6.85; 7.98 1.46 7.05; 5.93 3.28 7.92; 5.97 0.47 8.79; 7.98 2.11 9.76; 5.95 2.30 9.84; 9.95 8.52 10.73; 3.86 8.75 10.76; 5.95 1.37 11.77; 7.99 2.95 12.60; 7.98 0.36 13.43; 5.98 0.22 13.64; 7.94 2.16 15.91; 6.10 2.04 14.61; 9.76 8.34 15.73; 7.90 0.34 16.48; 3.91 4.20 6.25; 5.93 4.18 6.00; 3.90 6.09 6.85; 5.92 5.98 7.05; 3.87 7.80 7.92; 3.90 4.99 8.79; 5.91 6.63 9.76; 3.89 6.84 9.84; 3.91 3.94 10.71; 5.93 4.19 10.74; 3.89 5.81 11.72; 5.88 7.48 12.57; 5.92 4.68 13.44; 3.90 4.93 13.68; 5.87 6.52 14.49; 3.85 6.86 14.62; 3.99 3.99 15.48; 5.90 5.51 16.24; 5.89 8.72 6.25; 7.92 8.71 6.00; 1.91 1.57 6.85; 3.93 1.46 7.05; 1.88 3.28 7.92; 1.92 0.47 8.79; 3.93 2.08 9.74; 1.91 2.32 9.82; 5.88 8.52 10.73; 7.92 8.73 10.79; 1.91 1.38 11.74; 3.91 3.06 12.66; 3.96 0.24 13.48; 1.91 0.27 13.56; 3.96 2.02 14.60; 1.81 2.12 14.50; 5.92 8.44 15.44; 3.93 0.93 16.36"}, "notes_on_the_results": {"warnings": ["The electrode's bonds have changed by 0.15 Å rms since it was joined, so it may no longer have the named structure."]}, "run_times": ["structure search with the learned potential PET-MAD and D3 (192 atoms): 779 s on 16 vCPUs (AMD EPYC).", "r²SCAN+rVV10 relaxation of the stack in our DFT code (192 atoms): 1,077 s on 32 vCPUs (AMD EPYC).", "r²SCAN+rVV10 gating of the stack with frozen ions in our DFT code (192 atoms): 995 s on 32 vCPUs (AMD EPYC).", "r²SCAN+rVV10 gating of the stack with relaxed ions in our DFT code (192 atoms): 3,376 s on 60 vCPUs (Intel Xeon).", "r²SCAN+rVV10 dielectric response of the bulk crystal in our DFT code (20 atoms): 153 s on 16 vCPUs (AMD EPYC)."]}